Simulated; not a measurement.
{"formula": "TaCoIrPt", "space_group": "Pmmm", "property": "magnetic moments under pressure", "method": {"name": "r²SCAN, from cells of slightly less and more volume with the shape and atoms relaxed, at 0 K", "program": "dft", "known_error": "In our tests of r²SCAN on three strongly magnetic metals, the net moment's fall with pressure was within 12% of the measured one in two of them, but three times too small in YFe₂, and in 29 crystals whose d ln m/d ln V was 1 or more, another meta-GGA found no magnetic order in half, and typically differed by a factor of two in the rest."}, "notes": ["The values leave out spin–orbit coupling.", "The remaining notes are on the crystal's structure and ground state.", "r²SCAN puts the magnetic metals Cr, Fe and Co too low in energy beside many of their compounds, so one that has been made can seem unstable, most of all where that element is among its competing phases.", "r²SCAN can give a metal moments that are too large, or that the real one lacks, and can choose the wrong order."], "structure": {"cell": {"a": 3.82, "b": 3.815, "c": 3.928}, "sites": [["Ta", "1a", 0, 0, 0], ["Co", "1d", 0.5, 0, 0.5], ["Ir", "1f", 0.5, 0.5, 0], ["Pt", "1g", 0, 0.5, 0.5]], "relaxed_in": "r²SCAN", "starting_structure": "a calculated one from the Alexandria database"}, "values": {"log_moment_slope_with_log_volume": 1.88, "hydrostatic_bulk_modulus_GPa": 275}, "ground_state": {"method": "r²SCAN", "program": "dft", "energy_above_hull_meV_per_atom": 25, "magnetic_order": "antiferromagnetic"}, "notes_on_the_results": {"notes": ["With 2% less and more volume (steps of 0.02 in ln V), and the shape and atoms relaxed, in the same magnetic order, the pressure changes by +5.76 and −5.23 GPa, which is a bulk modulus of 275 GPa. Each 1% of volume changes a by 0.35%, b by 0.29% and c by 0.36%.", "The integral of the spin density's size, which is 0.47 μB per atom, changes by −3.84% when squeezed and by +3.67% when stretched, so d ln m/d ln V is 1.88."]}, "run_times": {"this_property": ["r²SCAN relaxation in a fixed cell, 6 runs (8 atoms, 800 k-points, spin-polarised, 1 step): 14 to 39 s each on 16 vCPUs, summing to 2.2 min."]}}